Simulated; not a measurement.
{"formula": "TmIr3B2", "space_group": "P6/mmm", "property": "relaxed structure and formation energy", "method": {"name": "r²SCAN", "program": "our DFT code", "known_error": "On compounds of trivalent lanthanides with 4f in the core in our tests, it missed measured volumes by 1.5% and five formation enthalpies by 0.1 eV per atom on average. Its competing phases and elements may have used one too. Put on one zero, their energies agreed within 0.13 meV per atom in nine of ten, but about one magnetic run in fifty ended in another state."}, "notes": ["A learned potential took the relaxation's first steps, and DFT finished it. No distortion of lower symmetry was looked for, except any that an order of spins or orbitals brings, so the crystal may be unstable against one.", "The values with spin–orbit coupling rest on a further run, with no atom moved. All the others leave it out. In our tests on six compounds, our DFT code and VASP differed by 0.01 eV per atom on average in the coupling's effect on the formation energy. The coupling's change in the states at the Fermi level is from a coarse mesh of k-points, which in our tests left it up to 0.06 per eV per atom off.", "The hull is built from a list of measured and predicted phases of these elements, in the same method. Most of those were relaxed by a learned potential and then loosely by DFT, which in a few left the potential's cell as it was.", "The states at the Fermi level are averaged over about 0.1 eV.", "The formation energy is relative to hcp Tm (taken without spin, though weak 5d moments would lower it by about 25 meV per atom), fcc Ir and α-rhombohedral B.", "Our list of phases has no other structure of this formula, so none was compared.", "Tm is calculated as trivalent, with its 4f electrons held in the core, so their moment and levels are left out. Its PAW file is pslibrary's, regenerated with an added f projector that was set by agreement with VASP.", "Holding 4f in the core leaves false steps in formation energy from one lanthanide to the next. The energy above the hull mostly cancels these steps. A frozen 4f shell overstates the lanthanides' contraction. In our r²SCAN tests against measured cells, insulators' volumes were typically 2% too large with Pr or Nd and 1 to 2% too small with Dy to Tm, against 0.5% too large with Y, La or Lu.", "Its values with spin–orbit coupling are our DFT code's without it, plus the changes that VASP finds in r²SCAN, since our DFT code can't add it with our PAW files that hold 4f electrons in the core."], "structure": {"cell": {"a": 5.42, "c": 3.112}, "sites": [["Tm", "1a", 0, 0, 0], ["Ir", "3g", 0.5, 0, 0.5], ["B", "2c", "1/3", "2/3", 0]], "relaxed_in": "r²SCAN", "before_relaxation": {"source": "a calculated one from the Materials Project", "space_group": "P6/mmm", "cell": {"a": 5.413, "c": 3.141}, "sites": [["Tm", "1a", 0, 0, 0], ["Ir", "3g", 0.5, 0, 0.5], ["B", "2c", "1/3", "2/3", 0]]}}, "values": {"formation_energy_eV_per_atom": -0.772, "energy_above_hull_meV_per_atom": 5, "band_gap_eV": 0.0, "states_at_fermi_level_per_eV_per_atom": 0.28, "unenhanced_sommerfeld_coefficient_mJ_per_K2_per_mol_of_atoms": 0.65, "density_g_per_cm3": 16.09, "volume_Å3_per_atom": 13.19, "magnetic_order_without_4f_moments": "none", "formation_energy_with_spin_orbit_eV_per_atom": -0.751, "band_gap_with_spin_orbit_eV": 0.0, "states_at_fermi_level_with_spin_orbit_per_eV_per_atom": 0.32, "dimensions_of_bonding": 3, "is_polar": false, "nearest_neighbours_Å": {"Ir–B": 2.21, "Tm–Tm": 3.11}, "neighbours": {"Tm": "2 Tm at 3.11 Å, 12 Ir at 3.12 Å and 6 B at 3.13 Å", "Ir": "4 B at 2.21 Å, 6 Ir (4 at 2.71 and 2 at 3.11 Å) and 4 Tm at 3.12 Å", "B": "6 Ir at 2.21 Å and 3 Tm at 3.13 Å"}, "lowest_mixture_of_other_formulas": [{"formula": "Tm2Ir5B4", "space_group": "Fmmm", "share_of_atoms": 0.589, "formation_energy_eV_per_atom": -0.831, "structure_is_from": "OQMD"}, {"formula": "Tm2Ir9B6", "space_group": "P6/mmm", "share_of_atoms": 0.304, "formation_energy_eV_per_atom": -0.656, "structure_is_from": "Alexandria"}, {"formula": "Tm2Ir6B", "space_group": "Fm-3m", "share_of_atoms": 0.107, "formation_energy_eV_per_atom": -0.823, "structure_is_from": "OQMD"}], "energy_above_that_mixture_meV_per_atom": 5}, "notes_on_the_results": {"notes": ["No lower state came from starting with parallel spins.", "Its electrons could fill whole bands, but these overlap the next by at least 1.35 eV."]}, "run_times": {"relaxation_and_ground_state": ["The learned potential PET-OMat, first guess at the structure, which DFT may not use (6 atoms): 9 s on 4 vCPUs (AMD EPYC).", "Our DFT code, r²SCAN single point, 5 runs (6 atoms): from 6 s (539 k-points, spin-polarised, light settings) to 9 s (1,296 k-points) on 4 vCPUs (AMD EPYC), summing to 35 s.", "Our DFT code, r²SCAN relaxation, 2 runs (6 atoms): 9 s (588 k-points, 5 steps) and 11 s (1,296 k-points, 4 steps) on 4 vCPUs (AMD EPYC).", "Our DFT code, r²SCAN single point with band energies (6 atoms, 832 k-points, bands at 223 k-points): 9 s on 4 vCPUs (AMD EPYC)."]}}